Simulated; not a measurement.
{"formula": "WSi2", "space_group": "I4/mmm", "property": "electric field gradients and quadrupole couplings", "method": {"name": "r²SCAN", "program": "dft", "known_error": "In our tests on 74 crystals, 83 quadrupole couplings of various elements lay typically 10% from the measured ones, and within 25% four times in five, though small ones can be far off."}, "notes": ["The gradients are for atoms at rest. Vzz is the tensor's principal value of largest size.", "Spin–orbit coupling is left out, which can move the gradients at and beside W. In our tests it moved some heavy elements' by next to nothing, and Bi's in Bi₂Se₃ by over half.", "We haven't compared a gradient at W with measurement, so the known error doesn't cover it."], "caution": "Some of these results are doubtful; see the notes after them.", "structure": {"cell": {"a": 3.212, "c": 7.803}, "sites": [["W", "2a", 0, 0, 0], ["Si", "4e", 0, 0, 0.3349]], "relaxed_in": "r²SCAN", "starting_structure": "a measured one from the Crystallography Open Database"}, "values": {"sites": {"W": {"Vzz_1e21_V_per_m2": -17.8, "asymmetry": 0.0}, "Si": {"Vzz_1e21_V_per_m2": -1.0, "asymmetry": 0.0, "Vzz_axis": "along c (along its bonds to Si and W)"}}}, "ground_state": {"method": "r²SCAN", "program": "dft", "energy_above_hull_meV_per_atom": 0, "magnetic_order": "none"}, "notes_on_the_results": {"notes": ["By Löwdin's projections, Si's p orbital along the axis of Vzz holds 0.95 electrons, and the two across it 0.91 each on average. These counts move charge from anions to cations, so they compare only between sites with like neighbours, and to about 0.03 electron. So small an imbalance says little about the gradient.", "At W, a coarser mesh of k-points may change the gradient by up to a quarter, or by 0.04 × 10²¹ V/m² where it is small.", "The remaining notes are on the crystal's structure and ground state.", "Learned potentials relaxed some other structures of this formula and put them higher, and DFT didn't calculate them, so one may still be lower."]}, "run_times": {"this_property": ["r²SCAN single point with electric field gradients (3 atoms, 25,725 k-points): 6 s on 16 vCPUs (AMD EPYC).", "r²SCAN single point with electric field gradients (3 atoms, 9,375 k-points): 10 s on 4 vCPUs (AMD EPYC).", "r²SCAN single point (3 atoms, 5,400 k-points): 4 s on 4 vCPUs (AMD EPYC).", "Together these used 2.5 vCPU-minutes."]}}